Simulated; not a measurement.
{"formula": "MgSe", "space_group": "F-43m", "property": "second-order optical susceptibility", "method": {"name": "r²SCAN perturbation theory to third order, for the electrons at low frequency with the ions held, on the structure from r²SCAN+rVV10", "program": "The DFT code, with our own scripts for the figures over directions", "known_error": "In our tests on 17 crystals with gaps over 1.5 eV in r²SCAN, a main entry was typically 15% from the one measured with infrared light and at worst 3 times it, in NaNO₂, and small entries were far rougher."}, "notes": ["The response has local fields but no excitons, and keeps r²SCAN's own gap, which is about 3.4 eV on its k-mesh, though a mesh can miss the band edges.", "d is half of χ⁽²⁾, in Voigt's notation with x, y and z along a, b and c. Symmetry, and Kleinman's at low frequency, gives the entries that aren't listed, and all change sign in the inverted crystal.", "A powder's d is Kurtz and Perry's root mean square over orientations, which ignores phase matching. The largest d is a size, without its sign.", "A direction in square brackets is a lattice vector's.", "The remaining notes are on the crystal's structure and ground state.", "The gap in r²SCAN+rVV10 is typically 20 to 30% too narrow, by our tests."], "values": {"powder_d_pm_per_V": 2.91, "largest_d_with_pump_and_harmonic_polarised_alike_pm_per_V": 3.98, "light_polarised_for_that_d": "along [111]", "d_pm_per_V": {"d14": 3.44}, "refractive_index": 2.059, "miller_ratio_pm_per_V": 0.085}, "measured": ["Measured on MgSe (rock salt, Fm-3m): refractive index 2.44 (at 589 nm).", "Measured on MgSe (phase not stated): refractive index 2.44 (at 589 nm).", "Measured on MgSe (phase not stated): refractive index 2.42 (at 589 nm)."], "structure": {"cell": {"a": 5.929}, "sites": [["Mg", "4a", 0, 0, 0], ["Se", "4c", 0.25, 0.25, 0.25]], "relaxed_in": "r²SCAN+rVV10", "starting_structure": "a calculated one from the Open Quantum Materials Database"}, "ground_state": {"method": "r²SCAN+rVV10", "program": "dft", "energy_above_hull_meV_per_atom": 24, "magnetic_order": "none"}, "notes_on_the_results": {"notes": ["Miller's ratio is the powder's d over the cube of the mean linear susceptibility. The run bounds its own numerical error at 0.06 pm/V in an entry of d.", "The remaining notes are on the crystal's structure and ground state.", "The crystal lies 24 meV per atom above another structure of this formula, a measured one (COD 9008673) in space group Fm-3m."]}, "run_times": {"this_property": ["r²SCAN DFPT Raman tensors and χ⁽²⁾ with their ground state (2 atoms, 4×4×4 k-mesh, 8×8×8 k-mesh for the field's response in a reduced basis): 40 s on 16 vCPUs (AMD EPYC)."]}}